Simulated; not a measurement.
{"formula": "LaC2", "space_group": "I4/mmm", "property": "relaxed structure and ground state", "method": {"name": "r²SCANh", "program": "dft", "in_general": "The crystal is relaxed with density functional theory in a plane-wave PAW code, using r²SCANh, a hybrid of r²SCAN with a tenth of exact exchange, with spin. DFT starts from a learned potential's guess (PET-MAD or PET-OMat) where that lies near the starting structure, and from the starting structure too where the guess goes far. A few collinear magnetic orders are tried wherever a moment survives, and the relaxation keeps the starting symmetry unless such an order lowers it. All this is at 0 K, for perfectly ordered crystals, without zero-point energy, spin–orbit coupling, a Hubbard U or long-range dispersion forces. Here r²SCAN relaxes each crystal first and searches its magnetic orders. r²SCANh then relaxes it again on a coarser k-mesh, and its energy is corrected to the usual mesh by the change that r²SCAN shows between the two. That leaves an error of about 2 meV per atom in an insulator, and up to 20 in a metal. Where both functionals give a crystal no moments and a gap of over 0.15 eV, and r²SCAN shows that the coarser mesh displaces its structure, that is corrected in the same way."}, "notes": ["r²SCANh began from r²SCAN's result, and ran on a coarser k-mesh. Its energy is corrected to the usual mesh by the change that r²SCAN shows between the two, which in a metal leaves it uncertain by 5 to 20 meV per atom."], "structure": {"cell": {"a": 3.953, "c": 6.563}, "sites": [["La", "2a", 0, 0, 0], ["C", "4e", 0, 0, 0.4022]], "relaxed_in": "r²SCANh", "starting_structure": "a measured one from the Crystallography Open Database", "before_relaxation": {"space_group": "I4/mmm", "cell": {"a": 3.934, "c": 6.572}, "sites": [["La", "2a", 0, 0, 0], ["C", "4e", 0, 0, 0.403]]}}, "values": {"volume_Å3_per_atom": 17.09, "density_g_per_cm3": 5.28, "formation_energy_eV_per_atom": -0.328, "band_gap_eV": 0.0, "magnetic_order": "none"}, "measured": ["Measured at an unlisted temperature: a = 3.934 Å and c = 6.572 Å (Atoji et al., Journal of the American Chemical Society 80, 1804, 1958; COD 4124622). The relaxed volume is 0.8% larger. In the measured cell, the relaxed fractional coordinates put every atom within 0.01 Å of its measured place."], "notes_on_the_results": {"notes": ["Relaxed LaC₂: space group I4/mmm, 3 atoms in the primitive cell, 17.09 Å³ per atom, 5.28 g/cm³", "Neighbours: La has 10 C (2 at 2.64 and 8 at 2.87 Å) and 4 La at 3.95 Å. C has 1 C at 1.28 Å and 5 La (1 at 2.64 and 4 at 2.87 Å).", "Formation energy: −0.328 eV per atom, from double hcp La (space group P6_3/mmc) and graphite (space group P6_3/mmc).", "Magnetism: no moments. No lower state with moments came from a search in r²SCAN.", "r²SCAN had relaxed the crystal to 17.13 Å³ per atom.", "Band gap (r²SCANh): none, so it is a metal."]}, "run_times": {"this_calculation": ["r²SCAN single point, 6 runs (3 atoms): from 2 s (600 k-points, light settings) to 5 s (4,000 k-points) on 4 vCPUs, summing to 21 s.", "r²SCAN relaxation (3 atoms, 800 k-points, 5 steps): 6 s on 4 vCPUs (Intel Xeon).", "r²SCAN relaxation (3 atoms, 4,000 k-points, 4 steps): 9 s on 16 vCPUs (Intel Xeon).", "r²SCANh relaxation (3 atoms, 432 k-points, 5 steps): 47 s on 16 vCPUs (AMD EPYC).", "Together these used 17 vCPU-minutes."]}}